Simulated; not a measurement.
{"formula": "Ca5Au2Sb5", "space_group": "C2/m", "property": "Mössbauer parameters", "of": {"nucleus": "197Au"}, "method": {"name": "r²SCAN+rVV10", "program": "dft", "known_error": "Those of linear gold(I) were 11 to 38% too small, and those of square-planar gold(III) up to 1.9 mm/s off, most of all where the measured one is near zero."}, "notes": ["Spin–orbit coupling is left out, which can move the gradients at and beside Au and Sb. In our tests it moved some heavy elements' by next to nothing, and Bi's in Bi₂Se₃ by over half.", "The line was fitted to shifts from −1.47 to +2.45 mm/s, so one outside that range may be further off."], "structure": {"cell": {"a": 16.183, "b": 4.492, "c": 11.906, "beta": 130.56}, "sites": [["Ca", "2a", 0, 0, 0], ["Ca", "4i", 0.1039, 0, 0.4081], ["Ca", "4i", 0.191, 0, 0.817], ["Au", "4i", 0.3629, 0, 0.7543], ["Sb", "2d", 0, 0.5, 0.5], ["Sb", "4i", 0.2569, 0, 0.3245], ["Sb", "4i", 0.4281, 0, 0.1339]], "relaxed_in": "r²SCAN+rVV10", "starting_structure": "a calculated one from the Alexandria database"}, "values": {"sites": {"Au": {"isomer_shift_mm_per_s": null, "quadrupole_splitting_mm_per_s": 3.64, "Vzz_1e21_V_per_m2": 34.3, "asymmetry": 0.05, "Vzz_axis": "at 87° to its shortest bond (to Sb)"}}}, "ground_state": {"method": "r²SCAN+rVV10", "program": "dft", "energy_above_hull_meV_per_atom": 53, "magnetic_order": "none"}, "notes_on_the_results": {"notes": ["The parameters are for atoms at rest. Velocities are for the γ ray of 77.3 keV. The splitting has the sign of eQVzz, for the ground level's tabulated quadrupole moment Q of +547 mb (Stone, IAEA, INDC(NDS)-0833, 2021).", "At Au the isomer shift comes out as +2.82 mm/s.", "By Löwdin's projections in the DFT code, Au's d orbitals hold 9.69 electrons, and dxy + dx²−y² − (dxz + dyz)/2 − dz² is −0.06, with z along the axis of Vzz. These counts move charge from anions to cations, so they compare only between sites with like neighbours, and to about 0.03 electron. A positive imbalance makes Vzz more positive, but uneven p orbitals, which aren't counted, often outweigh it.", "The isomer shift is against a source in Pt, from the density at the nucleus by a straight line that is fitted to the measured shifts of 12 sites. It misses those by nearly a fifth of their range, so the shift isn't given as a value."]}, "run_times": {"this_property": ["r²SCAN+rVV10 single point with electric field gradients (12 atoms, 648 k-points): 50 s on 16 vCPUs (Intel Xeon).", "r²SCAN+rVV10 single point with electric field gradients on a coarser k-mesh as a check (12 atoms, 288 k-points): 78 s on 4 vCPUs (Intel Xeon).", "r²SCAN+rVV10 single point (12 atoms, 288 k-points): 27 s on 16 vCPUs (AMD EPYC).", "Together these used 26 vCPU-minutes."]}}